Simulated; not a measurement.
{"formula": "SrLa5Se6", "space_group": "C2/m", "property": "optical response and colour of a metal", "method": {"name": "r²SCAN+rVV10", "program": "dft", "known_error": "In our tests on 21 metals, its reflectance near 633 nm missed the measured one by 4 percentage points in the median, but by 19 to 28 in copper, TiN and AuAl₂, and in an earlier test by 38 in VN."}, "notes": ["The spectrum is that of independent particles, without local fields or spin–orbit coupling. The free electrons' damping isn't calculated, but taken as 0.1 eV. The transitions between bands are smeared by 0.1 eV, and their lifetimes, which would smooth peaks and dips, are left out.", "A reflectance is a flat surface's at normal incidence, and the colour is that of its mirror reflection in daylight. They and ε are means over polarisations. The film is free-standing and has that mean ε, and the sunlight is AM1.5G. The sphere is far smaller than the wavelength, and a value for a range is a mean over photon energy. The dip is the lowest clear local minimum from 390 to 750 nm, and its place is only rough.", "r²SCAN+rVV10 misplaces the f levels of La, so the transitions from or to them are unreliable.", "The lowest plasmon is taken as the first energy at which ε₁ rises through zero with an ε₂ under 2, or under 5 if that zero is sharp. The strongest peak of energy loss can lie far higher. Over 8 eV ε₁ often grazes zero, so the plasmon can be many eV wide, and another zero could have counted. Its energy hasn't been tested against measurement."], "values": {"unscreened_plasma_energy_of_free_electrons_eV": 4.04, "least_unscreened_plasma_energy_over_polarisations_eV": 3.83, "polarisation_of_plasmon_and_onset": "in the direction in which the crystal conducts best", "lowest_plasmon_eV": 11.37, "interband_onset_eV": null, "reflectance_percent": {"450 nm": 9, "550 nm": 25, "633 nm": 22, "650 nm": 24}, "permittivity_at_633_nm": {"ε1": 0.23, "ε2": 2.9}, "dip_in_reflectance": {"wavelength_nm": 420, "reflectance_percent": 7}, "interband_ε2": {"0.5 eV": 23, "0.75 eV": 5.9, "1 eV": 2.8, "1.25 eV": 1.8, "1.5 eV": 1.9, "2 eV": 2.9, "3 eV": 1.1, "5 eV": 7.7}, "colour_CIELAB": {"L*": 55, "a*": -11, "b*": 25, "C*": 27}, "sunlight_absorbed_by_an_opaque_piece_percent": 48, "daylight_through_a_10_nm_film_percent": 70, "width_of_hyperbolic_range_eV": 0.0, "absorption_of_a_small_sphere_in_water_um2_per_um3": {"400 to 700 nm": 26, "700 to 1350 nm": 27}, "mean_interband_ε2_from_800_to_2500_nm": 4.9}, "structure": {"cell": {"a": 7.466, "b": 12.942, "c": 7.47, "beta": 109.52}, "sites": [["Sr", "2a", 0, 0, 0], ["La", "2d", 0, 0.5, 0.5], ["La", "4g", 0, 0.3335, 0], ["La", "4h", 0, 0.1659, 0.5], ["Se", "4i", 0.2499, 0, 0.7512], ["Se", "8j", 0.2501, 0.3334, 0.7494]], "relaxed_in": "r²SCAN+rVV10", "starting_structure": "a calculated one from the Alexandria database"}, "ground_state": {"method": "r²SCAN+rVV10", "program": "dft", "energy_above_hull_meV_per_atom": 22, "magnetic_order": "none"}, "notes_on_the_results": {"notes": ["The free electrons' plasma energy is 4.04 eV (4.3 at 44° from a, 4.0 along b and 3.8 at 24° from c). The plasmon is given for light polarised in the direction in which the crystal conducts best. That polarisation's ε₁ first rises through zero at 1.92 eV, but with an ε₂ of 2.6 that is too damped to count as a plasmon. With such a loss a zero counts only if its width is under a fifth of its energy, and this one's width is 0.61 eV. The lowest zero that is sharp, or has little loss, is the plasmon at 11.37 eV.", "Up to 8 eV, the mean ε₂ of the transitions between bands has local peaks of 3.7 at 2.2 eV and 8.3 at 5.7 eV. For light polarised in the direction in which the crystal conducts best, the ε₂ of the transitions between bands is already over 1 at 0.3 eV, the lowest energy that is looked at, so no onset is given. But it falls under 1 higher up. Counting only energies below 5 eV, it stays there longest from 3.08 eV, and that stretch ends at 3.46 eV. A clear window, in which it stays under 1 just above the plasmon, is looked for only where the plasmon lies under 5 eV.", "Between 0.5 and 5 eV, a small sphere of it in water absorbs with its most prominent peak at 1.63 eV, where its cross-section for each volume is 75 μm² per μm³ and ε is −3.2 + 2.2i for the polarisation that absorbs most. The sphere's plasmon needs ε₁ near −3.5 and a small ε₂.", "From 7.34 eV to 7.40 eV, ε₁ is negative for one polarisation and positive for another. But to count as hyperbolic it has to be larger in size than ε₂ in both, and no such range is 0.05 eV wide. Within that stretch it comes nearest at 7.38 eV, where ε is −0.19 + 7.4i at 34° from a and 0.14 + 7.3i at 15° from c."]}, "run_times": {"this_property": ["r²SCAN+rVV10 single point with independent-particle optics (12 atoms, 192 k-points, 48-point k-mesh for the optics, 242 bands, k·p interpolation between the k-points): 1.9 min on 16 vCPUs (AMD EPYC)."]}}